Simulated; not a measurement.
{"formula": "PbAs2O4", "space_group": "P2_1/c", "property": "refractive index and optical absorption", "method": {"name": "r²SCAN by independent particles, moved to HSE06's gap, without excitons, local fields, phonons or spin–orbit coupling", "program": "dft", "known_error": "In our tests on 54 crystals with direct gaps over 1.2 eV, it missed the refractive index measured below the gap by 3% on average, while Abbe numbers were about a quarter too high, and absorption near the edge was often only half the measured."}, "notes": ["If p, d or f levels of Pb form a band edge, spin–orbit coupling mixes them, which can brighten a weak or forbidden transition, though not one that parity forbids, and can shrink the spread between polarisations.", "The onsets share the error of HSE06's gap. In our tests on 56 compounds of Tl, Pb or Bi, HSE06 without spin–orbit coupling missed the measured gap by 0.5 eV on average, and was usually too wide.", "Coordinates of k are in the reciprocal axes of the conventional cell.", "The remaining notes are on the crystal's structure and ground state.", "The gap in r²SCAN is typically 20 to 30% too narrow, by our tests.", "With spin–orbit coupling a gap in r²SCAN is usually too narrow, so it needn't be nearer the real one than the gap without."], "caution": "Some of these results are doubtful; see the notes after them.", "structure": {"cell": {"a": 7.128, "b": 11.976, "c": 6.241, "beta": 113.54}, "sites": [["Pb", "4e", 0.0145, 0.1545, 0.0875], ["As", "4e", 0.293, 0.0843, 0.7062], ["As", "4e", 0.3765, 0.6419, 0.998], ["O", "4e", 0.1834, 0.7274, 0.8104], ["O", "4e", 0.1887, 0.1962, 0.5181], ["O", "4e", 0.2106, 0.5241, 0.9833], ["O", "4e", 0.4445, 0.5907, 0.762]], "relaxed_in": "r²SCAN", "starting_structure": "a measured one from the Crystallography Open Database"}, "values": {"refractive_index_at_long_wavelengths": 2.01, "electronic_permittivity": 4.03, "refractive_index_at_589_nm": 2.07, "refractive_index_at_589_nm_by_polarisation": {"at 42° from c": 2.03, "at 18° from a": 2.08, "along b": 2.09}, "birefringence_at_long_wavelengths": 0.056, "birefringence_at_589_nm": 0.06, "abbe_number": 24, "onset_of_direct_absorption_at_1_per_μm_eV": 4.32, "onset_above_band_gap_eV": 0.35, "onset_of_direct_absorption_at_10_per_μm_eV": 4.78, "direct_absorption_at_589_nm_per_μm": 0, "efficiency_of_an_ideal_solar_cell_0.5_μm_thick_by_direct_absorption_percent": 0.0}, "ground_state": {"method": "r²SCAN", "program": "dft", "energy_above_hull_meV_per_atom": 0, "magnetic_order": "none"}, "notes_on_the_results": {"notes": ["Every transition is moved up by 0.65 eV, which makes the least direct gap 3.97 eV, as in HSE06. That is also its band gap.", "The transition across r²SCAN's least direct gap, at the zone-boundary point k = (0.5, 0, 0), is forbidden or nearly so: its Kane energy 2|p|²/m is under 0.01 eV. The first transition at that point whose mean Kane energy is 1 eV or more lies 0.47 eV higher.", "Direct absorption that is under 1 per μm, but can still matter in a thick piece, begins at the least direct gap of 3.97 eV.", "Some polarisation reaches 1 per μm at 4.15 eV, and at 4.61 eV all of them do, a spread of 0.46 eV. The first polarisation lies along b and the last nearly perpendicular to the bc plane, 90° apart.", "Up to 11 eV, the mean ε₂, smoothed by 0.1 eV, has a peak of 6.0 at 6.8 eV.", "Spin–orbit coupling, which is left out, narrows the least direct gap by 0.18 eV, and may move the onsets by as much.", "The remaining notes are on the crystal's structure and ground state.", "The ground state's band edges weren't searched for again with spin–orbit coupling, so its gap with that may be too wide."]}, "run_times": {"this_property": ["HSE06 single point with band energies (28 atoms, 12 k-points, bands at 4 k-points): 30 s on 16 vCPUs (AMD EPYC).", "r²SCAN single point with independent-particle optics (28 atoms, 40 k-points, 234 bands, k·p interpolation between the k-points): 63 s on 16 vCPUs (AMD EPYC).", "r²SCAN single point with independent-particle optics (28 atoms, 40 k-points, 1 k-point for the optics, 48 empty bands): 22 s on 16 vCPUs (AMD EPYC).", "Together these used 31 vCPU-minutes."]}}